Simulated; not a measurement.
{"what": "The passage of one Li atom through graphene with a divacancy.", "series": ["Metals through graphene with a divacancy (the metal changes)", "Li through openings in graphene (the opening changes)", "Li through sheets with a divacancy (the sheet changes)"], "method": "Plane-wave PAW DFT in our DFT code, with a smooth cutoff about 390 eV, Gaussian smearing of 0.05 eV, a dipole correction and a search for lower electronic states at each minimum and top. Structures, and every value that names no other method, are from r²SCAN+rVV10 on a shifted 2×2 k-mesh, at its own lattice constant. The values of HSE06+rVV10, rev-vdW-DF2, RPBE are single points at those structures, and not their own minima or saddles. HSE06's rVV10 has our DFT code's own fitted damping. RPBE has no dispersion. Each value under energies includes the change that r²SCAN+rVV10 gave on a shifted 4×4 k-mesh. The periodic cell is neutral, with one guest, and the sheet free-standing, with no substrate, metal film or field. Energies are static, with no zero-point or thermal terms, and with collinear spin and no spin–orbit coupling.", "search": "The learned potential PET-MAD-S 1.6 proposed the structures: it dropped the atom on up to ten spots of each face (or of one, where they're alike) and put it at 16 random places in the sheet, all within 2.5 Å of the defect's middle, and relaxed 3 ways through, of which 1 had its minima relaxed in DFT. The minima and tops given here were then relaxed in r²SCAN+rVV10, with every atom free and the cell fixed, the tops by a climbing elastic band. The atom was also dropped into the widest channel in r²SCAN+rVV10 itself. The path is the lowest over all those hops, which may be joined through copies by symmetry. Hops that looked far lower than the highest weren't climbed. No path was tried on which the atom stays behind in place of one of the sheet's, so a lower route may exist.", "lab_check": "The barriers are unchecked, as we found no measured one for a metal's passage through a known opening. Against related measurements, mostly on supported sheets or bulk crystals, r²SCAN+rVV10 missed two of our marks. Taking a top under the free atom's energy plus 0.3 eV as passable, it gave 4 of 5 reported outcomes (3 of them inferred with DFT's help), but not the only one that was blocked, Au at bilayer silica. For K on graphene it gave a binding 46% (0.46 eV) stronger, and a height just over 7% lower, than those on graphite, against marks of 25% and 7%. It met our marks on 6 bond lengths in graphene's holes (1.2% off on average; 4 are EXAFS fits of N-doped carbon powders) and on adatoms' sites and magnetism (5 of 6 right, but not Co's site).", "known_errors": "The search can miss a lower path or minimum. A second one, with other random starts and twice the effort, moved 5 of 58 random cases' barriers by over 0.1 eV: one down by 0.4 eV (53%), and four up by 8 to 14%. Another learned potential led DFT to a barrier over 0.1 eV lower in 2 of 27 (by 4 to 5%), and to such a deeper minimum in 1 of 28 (by 7% of its binding). Cells about twice as large moved 10 barriers by 0.05 eV on average (1.5% of their mean, but 45% of the smallest), and their binding energies by up to 7%, though the cases that depend most on the k-mesh weren't among them. In 4 cases VASP, on the same structures, differed by up to 0.02 eV in the barrier (at most 8%) and up to 0.13 eV in the binding energy (29% of that one).", "definitions": "A minimum counts if the guest has pulled none of the sheet's atoms from its place and lies within 3.3 Å of the defect's axis, or else only where no other was found. A landing is the lowest such one that an atom dropped from that side relaxed into, which can lie within the sheet, or at which the proposed paths stopped at over 0.5 Å from the middle on that side, if the way from there has the same top. A barrier is the path's top over that landing, so it leaves out the energy to get away again afterwards. The binding energy is the free atom's and the empty sheet's, less that of the deepest minimum that counts, which needn't lie on the path. A height is over the sheet's middle plane, as that lies about the atom. The solid metal is bcc Li.", "empty_sheet": {"cell": "C70", "unstrained_lattice_constant_A": 2.455, "faces_are_alike": true, "widest_straight_channel_radius_to_the_nuclei_A": 1.77, "buckling_A": 0.01, "cell_moment_muB": {"r²SCAN+rVV10": 0.0, "HSE06+rVV10": 0.0, "rev-vdW-DF2": 0.0, "RPBE": 0.0}, "work_function_of_the_upper_face_eV": 4.47, "about": "This is the lowest form that was found from starts near the plain cut. One whose atoms have hopped to other sites could be lower.", "largest_move_as_the_opening_relaxed_A": 0.34}, "free_atom_moment_muB": {"r²SCAN+rVV10": 1.0, "HSE06+rVV10": 1.0, "rev-vdW-DF2": 1.0, "RPBE": 1.0}, "energies": {"barrier_from_above_eV": {"r²SCAN+rVV10": 1.38, "HSE06+rVV10": 1.41, "rev-vdW-DF2": 1.43, "RPBE": 1.51}, "binding_energy_eV": {"r²SCAN+rVV10": 2.43, "HSE06+rVV10": 2.39, "rev-vdW-DF2": 2.3, "RPBE": 2.04}, "top_over_the_free_atom_eV": {"r²SCAN+rVV10": -1.05, "HSE06+rVV10": -0.99, "rev-vdW-DF2": -0.88, "RPBE": -0.53}, "deepest_minimum_over_the_solid_metal_eV": {"r²SCAN+rVV10": -0.81}, "top_over_the_solid_metal_eV": {"r²SCAN+rVV10": 0.57}, "deepest_minimum_over_an_adatom_on_the_perfect_sheet_eV": {"r²SCAN+rVV10": -1.05, "HSE06+rVV10": -1.07, "rev-vdW-DF2": -0.99, "RPBE": -1.01}, "top_over_an_adatom_on_the_perfect_sheet_eV": {"r²SCAN+rVV10": 0.33, "HSE06+rVV10": 0.34, "rev-vdW-DF2": 0.43, "RPBE": 0.5}}, "agreement": {"barrier_from_above": "The 4 functionals span 0.13 eV (9% of r²SCAN+rVV10's value), and agree on the sign.", "binding_energy": "The 4 functionals span 0.39 eV (16% of r²SCAN+rVV10's value), and agree on the sign.", "top_over_the_free_atom": "The 4 functionals span 0.52 eV (50% of r²SCAN+rVV10's value), and agree on the sign."}, "rates": {"about": "log₁₀ of the passages a second of an atom at the upper landing, by Arrhenius's law with an assumed, and not calculated, attempt frequency of 10¹³ per second. It leaves out getting away on the far side, and the atom's leaving by easier ways.", "at_100_C": {"r²SCAN+rVV10": -5.6, "HSE06+rVV10": -6.0, "rev-vdW-DF2": -6.3, "RPBE": -7.4, "spread_in_decades": 1.8}, "at_400_C": {"r²SCAN+rVV10": 2.7, "HSE06+rVV10": 2.4, "rev-vdW-DF2": 2.3, "RPBE": 1.7, "spread_in_decades": 1.0}}, "landing_from_above": {"height_A": 1.42, "nearest_neighbours_A": {"C": [2.26, 2.26, 2.26, 2.26]}, "guest_hirshfeld_moment_muB": 0.0, "guest_bader_charge_e": 0.92, "largest_move_of_a_sheet_atom_A": 0.04, "cell_moment_muB": {"r²SCAN+rVV10": 0.0, "HSE06+rVV10": 0.0, "rev-vdW-DF2": 0.0, "RPBE": 0.0}, "work_function_of_the_upper_face_eV": 4.03}, "top_of_the_path": {"height_A": 0.0, "nearest_neighbours_A": {"C": [1.85, 1.85, 1.85, 1.85]}, "guest_hirshfeld_moment_muB": 0.0, "guest_bader_charge_e": 0.86, "largest_move_of_a_sheet_atom_A": 0.08, "cell_moment_muB": {"r²SCAN+rVV10": 0.0, "HSE06+rVV10": 0.0, "rev-vdW-DF2": 0.0, "RPBE": 0.0}, "work_function_of_the_upper_face_eV": 4.42, "energy_of_bending_the_sheet_alone_eV": 0.34}, "path": {"about": "From above to below, in r²SCAN+rVV10, without the finer mesh. Energies count from the landing from above, and the images' include the smearing's entropy.", "steps": [{"minimum_eV": 0.0, "height_A": 1.42, "nearest_neighbours_A": {"C": [2.26, 2.26, 2.26, 2.26]}}, {"hop": "climbed", "top_eV": 1.38, "images_height_A": [1.42, 0.84, 0.0, -0.54, -1.06, -1.42], "images_eV": [0.0, 0.45, 1.38, 0.89, 0.18, 0.0], "images_cell_moment_muB": [0, 0, 0, 0, 0, 0]}, {"minimum_eV": 0.0, "height_A": -1.42, "nearest_neighbours_A": {"C": [2.26, 2.26, 2.26, 2.26]}}], "crosses_this_far_from_the_axis_A": 0.0}, "structures": {"about": "Cartesian positions in Å, from r²SCAN+rVV10, of the guest and of 24 of the sheet's atoms about its way.", "cell": [[14.728, 0.0, 0.0], [-7.364, 12.755, 0.0], [0.0, 0.0, 14.0]], "empty": ["C -1.94 2.46 0.00", "C -0.87 1.54 0.00", "C -1.89 3.87 0.00", "C 1.89 -3.87 0.01", "C 0.87 -1.54 0.00", "C 1.94 -2.46 0.00", "C 1.77 0.02 0.00", "C 3.10 -0.45 0.00", "C 0.43 2.20 0.00", "C 1.69 1.48 0.00", "C -0.64 4.52 0.00", "C 0.53 3.72 0.00", "C 3.20 -1.84 0.01", "C 4.29 0.30 0.00", "C 2.95 2.32 0.00", "C 4.23 1.71 0.00", "C -4.29 -0.30 0.00", "C -2.95 -2.32 0.00", "C -3.10 0.45 0.00", "C -1.77 -0.02 0.00", "C -3.20 1.84 0.00", "C -0.53 -3.72 0.00", "C -1.69 -1.48 0.00", "C -0.43 -2.20 0.00"], "landing_from_above": ["Li 0.01 0.00 1.40", "C -1.95 2.45 0.03", "C -0.89 1.52 -0.01", "C -1.89 3.86 0.03", "C 1.89 -3.86 0.00", "C 0.89 -1.52 -0.02", "C 1.95 -2.45 0.00", "C 1.76 -0.01 -0.03", "C 3.10 -0.46 0.00", "C 0.44 2.20 -0.03", "C 1.69 1.49 -0.04", "C -0.64 4.52 0.01", "C 0.53 3.71 -0.01", "C 3.21 -1.85 0.00", "C 4.29 0.30 0.00", "C 2.95 2.32 -0.03", "C 4.23 1.71 -0.01", "C -4.29 -0.30 0.02", "C -2.95 -2.32 -0.02", "C -3.10 0.46 0.03", "C -1.76 0.01 -0.01", "C -3.21 1.85 0.04", "C -0.53 -3.71 -0.03", "C -1.69 -1.49 -0.03", "C -0.44 -2.20 -0.04"], "top_of_the_path": ["Li 0.00 0.00 0.00", "C -1.98 2.48 0.01", "C -0.91 1.61 0.01", "C -1.90 3.89 0.01", "C 1.90 -3.89 -0.01", "C 0.91 -1.61 0.00", "C 1.98 -2.48 -0.01", "C 1.85 0.02 -0.01", "C 3.14 -0.47 -0.01", "C 0.45 2.23 0.00", "C 1.71 1.50 0.00", "C -0.64 4.53 0.00", "C 0.54 3.73 0.00", "C 3.22 -1.86 -0.01", "C 4.32 0.30 -0.01", "C 2.96 2.33 0.00", "C 4.24 1.71 -0.01", "C -4.32 -0.30 0.01", "C -2.96 -2.33 0.01", "C -3.14 0.47 0.01", "C -1.85 -0.02 0.01", "C -3.22 1.86 0.01", "C -0.54 -3.73 0.00", "C -1.71 -1.51 0.01", "C -0.45 -2.23 0.00"]}, "run_times": ["relaxation with r²SCAN+rVV10 in our DFT code (2 atoms): 4 s on 8 vCPUs (AMD EPYC).", "starting structures, relaxed by the learned potential PET-MAD-S 1.6 (70 atoms): 71 s on 4 vCPUs (AMD EPYC).", "r²SCAN+rVV10 relaxations in our DFT code, with searches for lower electronic states, 22 runs (70 to 71 atoms): 85 to 280 s each on 16 vCPUs (AMD EPYC).", "a search for resting places and paths, by the learned potential PET-MAD-S 1.6 (71 atoms): 272 s on 8 vCPUs (AMD EPYC).", "r²SCAN+rVV10 climbing elastic band in our DFT code, with a search for lower electronic states at its top (71 atoms): 383 s on 16 vCPUs (AMD EPYC).", "single points in our DFT code, with searches for lower electronic states, by r²SCAN+rVV10, rev-vdW-DF2, RPBE, 4 runs (1 to 71 atoms): 26 to 678 s each on 16 vCPUs (AMD EPYC).", "HSE06+rVV10 single point in our DFT code, started from r²SCAN+rVV10's, with searches for lower electronic states, 4 runs (1 to 71 atoms): 13 to 33 s each on one H200.", "single points in our DFT code, with searches for lower electronic states, by r²SCAN+rVV10 (70 atoms): 104 s on 16 vCPUs (AMD EPYC).", "r²SCAN+rVV10 relaxation of the solid metal in our DFT code (1 atoms): 7 s on 8 vCPUs (AMD EPYC)."]}